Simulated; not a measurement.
{"formula": "NdNiAl", "space_group": "P-62m", "property": "relaxed structure and formation energy", "method": {"name": "r²SCAN", "program": "our DFT code", "known_error": "On compounds of trivalent lanthanides with 4f in the core in our tests, it missed measured volumes by 1.5% and five formation enthalpies by 0.1 eV per atom on average. Its competing phases and elements may have used one too. Put on one zero, their energies agreed within 0.13 meV per atom in nine of ten, but about one magnetic run in fifty ended in another state."}, "notes": ["A learned potential took the relaxation's first steps, and DFT finished it. No distortion of lower symmetry was looked for, except any that an order of spins or orbitals brings, so the crystal may be unstable against one.", "The hull is built from a list of measured and predicted phases of these elements, in the same method. Most of those were relaxed by a learned potential and then loosely by DFT, which in a few left the potential's cell as it was.", "The states at the Fermi level are averaged over about 0.1 eV.", "A label such as Ni1 counts that element's sites, in the structure's order.", "The formation energy is relative to double hcp Nd, ferromagnetic fcc Ni and fcc Al.", "A real form can lie above another if it is made at high pressure or temperature. DFT can also misrank two forms, as r²SCAN puts rutile above anatase, and hcp Co above bcc.", "Nd is calculated as trivalent, with its 4f electrons held in the core, so their moment and levels are left out. Its PAW file is pslibrary's, regenerated with an added f projector that was set by agreement with VASP.", "Holding 4f in the core leaves false steps in formation energy from one lanthanide to the next. The energy above the hull mostly cancels these steps. A frozen 4f shell overstates the lanthanides' contraction. In our r²SCAN tests against measured cells, insulators' volumes were typically 2% too large with Pr or Nd and 1 to 2% too small with Dy to Tm, against 0.5% too large with Y, La or Lu."], "structure": {"cell": {"a": 7.017, "c": 4.065}, "sites": [["Nd", "3f", 0.4202, 0, 0], ["Ni", "1a", 0, 0, 0], ["Ni", "2d", "1/3", "2/3", 0.5], ["Al", "3g", 0.7745, 0, 0.5]], "relaxed_in": "r²SCAN", "before_relaxation": {"source": "a calculated one from the Materials Project", "space_group": "P-62m", "cell": {"a": 7.007, "c": 4.063}, "sites": [["Nd", "3f", 0.4199, 0, 0], ["Ni", "1a", 0, 0, 0], ["Ni", "2d", "1/3", "2/3", 0.5], ["Al", "3g", 0.7743, 0, 0.5]]}}, "values": {"formation_energy_eV_per_atom": -0.507, "energy_above_hull_meV_per_atom": 7, "band_gap_eV": 0.0, "states_at_fermi_level_per_eV_per_atom": 0.71, "unenhanced_sommerfeld_coefficient_mJ_per_K2_per_mol_of_atoms": 1.68, "density_g_per_cm3": 6.61, "volume_Å3_per_atom": 19.26, "magnetic_order_without_4f_moments": "none", "dimensions_of_bonding": 3, "is_polar": false, "nearest_neighbours_Å": {"Ni–Al": 2.58, "Nd–Ni": 2.92}, "neighbours": {"Nd": "5 Ni (4 at 2.92 and 1 at 2.95 Å), 6 Al (2 at 3.21 and 4 at 3.27 Å) and 4 Nd at 3.64 Å", "Ni1": "6 Al at 2.58 Å and 3 Nd at 2.95 Å", "Ni2": "3 Al at 2.79 Å and 6 Nd at 2.92 Å", "Al": "4 Ni (2 at 2.58 and 2 at 2.79 Å), 2 Al at 2.74 Å and 6 Nd (2 at 3.21 and 4 at 3.27 Å)"}, "lowest_mixture_of_other_formulas": [{"formula": "NdNiAl2", "space_group": "Cmcm", "share_of_atoms": 0.533, "formation_energy_eV_per_atom": -0.625, "structure_is_from": "the Materials Project"}, {"formula": "Nd3Ni3Al", "space_group": "Cmcm", "share_of_atoms": 0.467, "formation_energy_eV_per_atom": -0.383, "structure_is_from": "Alexandria"}], "energy_above_that_mixture_meV_per_atom": 5}, "notes_on_the_results": {"notes": ["The crystal lies 7 meV per atom above another structure of this formula, one built by analogy with a form of LaNiAl, in space group Pnma. That structure has a formation energy of −0.514 eV per atom and 19.2 Å³ per atom, and is listed with 24 atoms in its primitive cell. On its own mesh of k-points, that structure's gap is zero in r²SCAN.", "The relaxed crystal is itself among the listed phases, one from the Materials Project, and the Materials Project or the COD lists a sample in its space group.", "No lower state came from starting with parallel or opposed spins."]}, "run_times": {"relaxation_and_ground_state": ["The learned potential PET-OMat, first guess at the structure, which DFT may not use (9 atoms): 11 s on 4 vCPUs (AMD EPYC).", "Our DFT code, r²SCAN single point, 10 runs (9 atoms): from 9 s (225 k-points, light settings) to 23 s (588 k-points) on 4 vCPUs (AMD EPYC), summing to 2.9 min.", "Our DFT code, r²SCAN single point, 3 runs (18 atoms, spin-polarised, light settings): from 15 s (5×5×5 k-mesh) to 25 s (162 k-points) on 16 vCPUs (AMD EPYC), summing to 56 s.", "Our DFT code, r²SCAN relaxation (9 atoms, 270 k-points, 8 steps): 26 s on 4 vCPUs (AMD EPYC).", "Our DFT code, r²SCAN relaxation (9 atoms, 588 k-points, 4 steps): 12 s on 16 vCPUs (AMD EPYC).", "Our DFT code, r²SCAN single point with band energies (9 atoms, 360 k-points, bands at 134 k-points): 15 s on 16 vCPUs (AMD EPYC).", "Together these used 36 vCPU-minutes."]}}